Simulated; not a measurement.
{"molecule": "Si(nPr)F2", "what": "The cross section and rate for the ionisation of difluoro(propyl)silicon by electrons, with its polarisability, in the gas", "formula": "C3H7F2Si", "ligands": {"nPr": "propyl"}, "about": "Each species is calculated as one molecule in vacuum, in its lowest form found. Molecules are chosen to fill series, and some have never been made.", "series": ["The ions of SiF2X, in the gas", "The ions of Si(nPr)X2, in the gas", "The ions of Si(nPr)Fₙ, in the gas"], "method": {"structure": "The lowest form found of the neutral, a doublet, from starts that the learned potential OrbMol-v2 proposed. It was relaxed in ωB97X-D3(BJ), in PySCF.", "cross_section": "The binary-encounter-Bethe (BEB) model of Kim and Rudd (Phys. Rev. A 50, 3954), a formula with no fitted constant, on the binding and kinetic energies of Hartree–Fock orbitals from PySCF 2.15.1. Those are in def2-TZVP. The level with the largest share (96%) of the orbital that ωB97X-D3(BJ)'s ion lacks is moved to ωB97M-V's vertical ionisation energy, as is any that lies above that, and the others keep Hartree–Fock's energies, which are often too deep. The rates depend strongly on those levels, so they're rougher than the peak. It's the total over all the ions that a collision gives, but leaves out excitation followed by autoionisation. Orbitals of like energies are listed together. Atoms beyond Ne have that basis uncontracted, and SBKJC core potentials, after Huo and Kim (Chem. Phys. Lett. 319, 576). Ionisation from those cores is left out.", "on_G₀W₀'s_levels": "The same sum, on ωB97X-D3(BJ)'s orbitals in that basis, with their binding energies from PySCF's G₀W₀ (density-fitted, by analytic continuation), and with no level moved. Each estimates a band of the photoelectron spectrum, without spin–orbit coupling, though beyond about 20 eV a real band often breaks up into satellites. Levels that DFT puts deeper than 40 eV only keep DFT's energies, and are marked so. A level's make-up is Löwdin's, in the free atoms' orbitals. Each spin has levels of its own, which only roughly stand for the ion's multiplets.", "dipole_and_polarisability": "ωB97M-V without its VV10 term, in PySCF, with all electrons in x2c-TZVPPall and diffuse functions. The polarisability is the electronic part alone, from the dipole in small static fields."}, "checks_against_measurements": ["On 13 measured peak cross sections of main-group molecules (etchants, CO2 and halides of Si, Ga, Ge and Sn), BEB on Hartree–Fock's levels is off by a mean of 1.54 Å² (20.6%), and it misses the limits that were set beforehand (20% in values, 50% in their differences, and 85% of those with the right sign). Its mean signed error is -9.8%, and its largest is 3.71 Å². Its differences between related molecules are 38% off, and 10 of the 11 that are clearly not zero have the right sign. On those 13, BEB on G₀W₀'s levels is off by 22.7%, and misses the limits too. On 7 more (alcohols, oxides of nitrogen and C2H2), which are too few to judge, the two are off by 12.5% and 20.6%, or 16.1% and 19.5% with a rough value for SiMe4.", "The rates, and the cross sections away from the peak, aren't checked.", "On 240 measured photoelectron bands up to 20 eV, of 50 small closed-shell molecules with no metal (matched in order), G₀W₀ is off by a mean of 0.24 eV (1.6%) and at most 1.0 eV, which passes the limit of 3% that was set beforehand. On 58 measured first bands of closed shells, many with heavy atoms, G₀W₀ is off by a mean of 0.15 eV (1.3%) and at most 0.5 eV, which passes the limit of 3% that was set beforehand. Radicals' aren't checked.", "On 16 measured polarisabilities (of hydrides, halides, three metallocenes and OsO4), ωB97M-V is off by a mean of 0.31 Å³ (3.6%), which passes the limit of 6% that was set beforehand, as do its trends. It had no case like this one, so this counts as unchecked."], "vertical_ionisation_energy_eV": {"ωB97M-V": 8.39, "PBE0-D3(BJ)": 8.57, "r²SCAN-D4": 8.52, "B2GP-PLYP-D3(BJ)": 8.55, "CCSD(T)": 8.57}, "Hartree–Fock_orbitals_[binding_eV,kinetic_eV,electrons]": [[9.7, 27.9, 1, "moved to the ionisation energy"], [12.5, 32.2, 1], [13.3, 30.1, 2], [13.6, 33.4, 3], [14.4, 30.8, 2], [15.4, 28.9, 2], [16.8, 28.2, 2], [17.0, 44.7, 2], [17.5, 76.8, 3], [18.1, 77.5, 2], [18.7, 71.1, 3], [19.3, 78.6, 2], [20.9, 63.9, 2], [22.4, 36.0, 2], [25.7, 34.7, 2], [29.1, 34.3, 2], [43.2, 102.6, 4], [305.7, 435.9, 6], [715.3, 1013.4, 4]], "BEB_cross_section_Å²": {"10 eV": 0.179, "12 eV": 0.393, "15 eV": 1.04, "20 eV": 3.14, "30 eV": 7.09, "50 eV": 10.8, "70 eV": 11.8, "100 eV": 11.9, "200 eV": 9.85, "500 eV": 6.0, "1000 eV": 3.7}, "its_peak": {"eV": 84, "Å²": 12.0}, "BEB_rate_coefficient_for_Maxwellian_electrons_m³_per_s": {"kT = 2 eV": {"value": 2.4e-16, "with_the_methods'_highest_and_lowest_ionisation_energies": [2.2e-16, 2.4e-16]}, "kT = 3 eV": {"value": 1.8e-15, "with_the_methods'_highest_and_lowest_ionisation_energies": [1.7e-15, 1.8e-15]}, "kT = 5 eV": {"value": 1.2e-14, "with_the_methods'_highest_and_lowest_ionisation_energies": [1.2e-14, 1.2e-14]}, "kT = 10 eV": {"value": 7e-14, "with_the_methods'_highest_and_lowest_ionisation_energies": [6.9e-14, 7e-14]}}, "on_G₀W₀'s_levels": {"G₀W₀_levels_[binding_eV,kinetic_eV,electrons,make-up]": [[8.9, 31.0, 1, "42% Si 3p, 21% Si 3s"], [11.9, 35.2, 1, "49% C 2p, 25% H 1s"], [12.4, 32.9, 1, "44% C 2p, 36% H 1s"], [12.8, 34.0, 4, "66% C 2p, 27% H 1s"], [13.6, 34.6, 2, "57% C 2p, 29% H 1s"], [14.6, 43.3, 2, "50% C 2p, 24% F 2p"], [15.2, 77.5, 3, "84% F 2p"], [15.7, 79.3, 1, "90% F 2p"], [15.9, 55.7, 4, "52% F 2p, 31% C 2p"], [16.2, 46.0, 1, "39% F 2p, 37% C 2p"], [16.6, 50.4, 3, "47% F 2p, 32% C 2p"], [17.3, 71.4, 2, "78% F 2p"], [18.9, 62.3, 2, "64% F 2p"], [20.1, 34.9, 1, "31% H 1s, 31% C 2s"], [20.2, 35.3, 1, "30% C 2s, 30% H 1s"], [22.7, 35.6, 2, "48% C 2s, 28% H 1s"], [25.4, 35.0, 2, "63% C 2s, 24% H 1s"], [37.0, 103.9, 3, "87% F 2s"], [37.5, 100.1, 1, "84% F 2s"], [279.8, 435.5, 6, "99% C 1s", "DFT's"], [673.6, 1012.9, 4, "100% F 1s", "DFT's"]], "BEB_cross_section_Å²": {"10 eV": 0.1, "12 eV": 0.286, "15 eV": 1.16, "20 eV": 3.77, "30 eV": 8.18, "50 eV": 12.1, "70 eV": 13.2, "100 eV": 13.2, "200 eV": 10.9, "500 eV": 6.62, "1000 eV": 4.07}, "its_peak": {"eV": 83, "Å²": 13.4}, "BEB_rate_coefficient_for_Maxwellian_electrons_m³_per_s": {"kT = 2 eV": 2.2e-16, "kT = 3 eV": 1.9e-15, "kT = 5 eV": 1.4e-14, "kT = 10 eV": 8e-14}, "agreement": "Its first level, at 8.89 eV, is 6% above ωB97M-V's vertical ionisation energy. Its peak is 12% above that on Hartree–Fock's levels, and its rate at kT = 3 eV is 5% above theirs."}, "in_ωB97M-V": {"dipole_moment_D": 2.53, "mean_polarisability_Å³": 9.83}, "atoms_in_ωB97X-D3(BJ)_Å": "Si 0.000 0.000 0.000; C -0.592 -1.292 -3.016; C -0.653 0.216 -2.778; C -1.136 0.588 -1.370; H 0.119 -1.780 -2.327; H -0.269 -1.524 -4.042; H -1.578 -1.760 -2.857; H 0.343 0.658 -2.950; H -1.324 0.679 -3.521; H -1.194 1.684 -1.241; H -2.147 0.190 -1.177; F 1.478 0.540 -0.323; F -0.450 0.722 1.362", "run_times": ["ωB97X-D3(BJ) relaxations of a neutral species, with its vibrations, and its single points in four functionals and with spin–orbit coupling, and its ions at that structure, its Hartree–Fock orbitals and its dipole in small fields, in PySCF (13 atoms): 779 s on 4 vCPUs (AMD EPYC).", "ωB97X-D3(BJ) single points of a neutral and its cation, with the neutral's Hartree–Fock orbitals and G0W0 levels, in PySCF (13 atoms): 68 s on 4 vCPUs (AMD EPYC)."]}